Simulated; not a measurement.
{"formula": "Ca2Hf7O16", "space_group": "R-3", "property": "point defect", "of": {"defect": "interstitial H"}, "method": {"name": "HSE06 supercell at one k-point, with the atoms held where r²SCAN left them after a search in PBEsol, and corrected for its size", "program": "VASP 6.6.1, with our DFT code for the band gap and the permittivities, and pydefect 0.10.1 for the correction", "known_error": "Hydrogen's levels were 0.09 eV from measured ones on average in eight semiconductors, though in wide gaps it came out deep where a shallow state is also seen."}, "notes": ["Charges from +1 to −1 were calculated, in a supercell of 75 atoms whose images lie 9.5 Å apart. There, at one mean-value k-point, away from Γ, VASP relaxed eleven defect structures with PBEsol, and then, with r²SCAN, the best at each charge that the defect held. A relaxation stops, often at its first step in the second functional, once it is predicted to gain under 4 meV more in the first or 8 meV in the second, and that gain is counted. One that runs out of steps may have up to 50 meV left. The size correction (after Kumagai and Oba) uses a static permittivity of 18.3 to 18.9 by axis.", "Only its likeliest places were calculated, so a lower one may have been missed. Only the nearest neighbours are listed, so longer bonds may be left out.", "The remaining notes are on the crystal's structure and ground state.", "The gap in r²SCAN is typically 20 to 30% too narrow, by our tests."], "caution": "Some of these results are doubtful; see the notes after them.", "values": {"host_band_gap_eV": 5.98, "stable_charges": null, "transition_levels": [{"charges": "+1/-1", "above_valence_band_eV": null, "below_conduction_band_eV": null}]}, "structure": {"cell": {"a": 6.327, "c": 26.355}, "sites": [["Ca", "6c", 0, 0, 0.3333], ["Hf", "3a", 0, 0, 0], ["Hf", "18f", 0.0016, 0.3725, 0.8859], ["O", "6c", 0, 0, 0.238], ["O", "6c", 0, 0, 0.4263], ["O", "18f", 0.0076, 0.2882, 0.9596], ["O", "18f", 0.0135, 0.2876, 0.1361]], "relaxed_in": "r²SCAN", "starting_structure": "a calculated one from the Materials Project"}, "ground_state": {"method": "r²SCAN", "program": "our DFT code", "energy_above_hull_meV_per_atom": 3, "magnetic_order": "none"}, "notes_on_the_results": {"notes": ["VASP then ran HSE06 on two of the defect's structures and on the perfect cell, with the atoms held. Those are the states that were stable in r²SCAN or might become so, and the hybrid hasn't tested any other charge. The valence-band top is the perfect cell's highest level, moved by r²SCAN's step from its k-point to the true top, and the gap of 6.0 eV is HSE06's by our DFT code. These values leave out spin–orbit coupling, which hardly changes the ground state's gap.", "As the Fermi level rises through the gap, the defect's charge seems to go from +1 to −1. (+1/−1) isn't settled: at a charge of 0, the search for a trapped electron found only one that has at most a quarter of its orbital on any one atom, and whose depth this method can't give. Such a carrier can still be a small polaron that one atom shares with its neighbours. By r²SCAN or r²SCAN+rVV10, with the self-interaction taken out, most that we examined had over two thirds of their orbital on seven atoms. Whatever that state's energy, the charges +1 and −1 cross 3.53 eV above the valence-band top and 2.45 eV below the conduction-band bottom, so the donor level is at least that deep. The charge of −1 may not be stable at all, since the state at a charge of 0 may lie lower.", "Counting from the valence-band top, the study from r²SCAN's energies, in the same gap, has (+1/−1) unsettled at 3.40 eV.", "At a charge of +1, it has 1 O at 0.98 Å. At a charge of −1, it has 8 O at 2.21 to 2.43 Å and 6 Hf at 2.33 to 2.39 Å.", "HSE06 often makes so wide a gap too narrow, by a few tenths of an eV or, in the widest, by over 2 eV, so levels may lie further from one edge or both than is given, and one just inside the true gap may be missed."]}, "run_times": {"this_property": ["Our DFT code, r²SCAN single point (25 atoms, 32 k-points): 12 s on 4 vCPUs (Intel Xeon 6975P-C).", "Our DFT code, HSE06 single point with band energies (25 atoms, 25 k-points, bands at 2 k-points): 86 s on 16 vCPUs (AMD EPYC).", "Our DFT code, r²SCAN single point with band energies (25 atoms, 81 k-points, bands at 4 k-points): 24 s on 4 vCPUs (Intel Xeon 6975P-C).", "Our DFT code, r²SCAN DFPT Γ-point phonons, permittivity and Born charges with their ground state (25 atoms, 32 k-points, further k-points of its own for the field's response): 3.0 min on 4 vCPUs (AMD EPYC 9R45).", "pydefect, finite-size charge corrections, 18 runs: 2 to 3 s each on 4 vCPUs (AMD EPYC), summing to 43 s.", "Its runs, timed or not, include those on the perfect crystal, and the semilocal search for the defect's structures."]}}